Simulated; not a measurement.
{"formula": "Sc2Zr3C4", "space_group": "C2/m", "property": "Bader charges", "method": {"name": "r²SCAN, with Bader's analysis of the density", "program": "our DFT code", "known_error": "In our tests on over 100 crystals, our DFT code's and VASP's mean charges of an element differed by 0.01 e in the median, and by about 0.3 e at most, in perchlorates, where our DFT code's match a calculation with all the electrons."}, "notes": ["Sites are numbered by element in the order of the structure's list, and are given only where an element's atoms differ by 0.05 e or more.", "A Bader charge is not an oxidation state: in a salt it's usually smaller, and in an alloy it also counts how the atoms share the space.", "Our own script averages the atoms' charges, and gives any maximum of the density on a bond between two like atoms of a non-metal or metalloid to those atoms.", "Electrons between the atoms, as in an electride, count as an atom's unless the density has a maximum there."], "caution": "The crystal's structure or ground state is in some doubt; see the notes after the results.", "structure": {"cell": {"a": 11.087, "b": 3.333, "c": 8.25, "beta": 120.56}, "sites": [["Sc", "4i", 0.3881, 0, 0.6112], ["Zr", "2a", 0, 0, 0], ["Zr", "4i", 0.2039, 0, 0.8094], ["C", "4i", 0.2059, 0, 0.301], ["C", "4i", 0.3988, 0, 0.0995]], "relaxed_in": "r²SCAN", "starting_structure": "a calculated one from the Alexandria database"}, "values": {"mean_charges_e": {"Sc": 1.6, "Zr": 1.79, "C": -2.14}, "charges_of_unlike_sites_e": {"Zr1": 1.99, "Zr2": 1.69, "C1": -2.17, "C2": -2.11}, "mean_basin_volumes_Å3": {"Sc": 11.5, "Zr": 14.3, "C": 16.4}}, "ground_state": {"method": "r²SCAN", "program": "our DFT code", "energy_above_hull_meV_per_atom": 16, "magnetic_order": "ferromagnetic", "kind_of_order_is_decided_in_this_method": false}, "notes_on_the_results": {"notes": ["The remaining notes are on the crystal's structure and ground state.", "The magnetic order is undecided, since no order with opposed spins was tried. DFT often gives a metal weak moments that the real one lacks, so this one's may not be real."]}, "run_times": {"this_property": ["Our DFT code, r²SCAN single point with Bader charges (9 atoms, 735 k-points, spin-polarised): 32 s on 16 vCPUs (AMD EPYC)."]}}